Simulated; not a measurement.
{"series": "on bare monoclinic HfO₂(-111): HY dissociates at a bond to H", "what_changes": "the molecule HY", "about": "These values are gathered from the members' own records, and the series may have further members that aren't given here. A pair of members is compared in the methods that have both. The methods disagree on it if two put it in opposite orders, each by more than any stated margin, and it's otherwise too close to tell if one is within that margin. Signs are counted likewise. A percentage is null where the mean size is within the margin. Agreement between methods doesn't show that they're right.", "quantities": [{"quantity": "the barrier from the lowest earlier minimum on the surface to the saddle, in eV", "methods_and_checks": ["Plane-wave PAW DFT on slabs in VASP 6.6.1, with no zero-point terms. A learned potential proposed the structures, r²SCAN+rVV10 converged them, and any other method is a single point on those. This sort of step missed our check against measurements. Against 2 measured activation energies of water's and methanol's sticking on Si(001), with zero-point terms added, r²SCAN+rVV10 was off by 0.45 eV on average (123% of their mean size), and too low in each. On the same structures the error was 0.27 eV (74%) in HSE06-D3(BJ), 0.33 eV (92%) in rev-vdW-DF2, 0.15 eV (40%) in RPBE. An apparent activation energy of sticking is only a rough measure of the saddle's energy from the gas. No precursor was checked. These checks, and any counts of repeated searches, are from calculations in our DFT code, another code. On our DFT code's structures for 81 cases, VASP's barriers and energies differed from that code's by a mean 0.016 eV in r²SCAN+rVV10 (1.4% of their mean size), by 0.009 eV or less in HSE06-D3(BJ) and RPBE (under 1%), and by 0.031 eV in rev-vdW-DF2 (3%). In the 38 quickest of 64 cases that were repeated whole, r²SCAN+rVV10's values differed by a median 0.013 eV (1%). But three of those searches ended with another path or site, and had values up to fourfold, or 1.5 eV, apart. RPBE has no dispersion term, so can put a state that dispersion binds, as it does a large adsorbed molecule, far too high. The methods' agreement is therefore also counted without it."], "members": [{"member": "H₂", "r²SCAN+rVV10": 0.7, "HSE06-D3(BJ)": 0.72, "rev-vdW-DF2": 0.71, "RPBE": 0.87}, {"member": "H₂O", "note": "Its value was withheld."}, {"member": "H₂S", "r²SCAN+rVV10": 0.01, "HSE06-D3(BJ)": 0.02, "rev-vdW-DF2": 0.01, "RPBE": 0.05}, {"member": "MeOH", "note": "Its value was withheld."}, {"member": "NH₃", "r²SCAN+rVV10": 0.66, "HSE06-D3(BJ)": 0.67, "rev-vdW-DF2": 0.65, "RPBE": 0.73}, {"member": "N₂H₄", "note": "Its own record lists a doubt.", "r²SCAN+rVV10": 0.86, "HSE06-D3(BJ)": 0.77, "rev-vdW-DF2": 0.88, "RPBE": 0.8}], "agreement": {"margin": 0.03, "all methods but RPBE": {"on_each_member's_sign": {"agree": 3, "disagree": 0, "too_close_to_tell": 1}, "on_each_pair's_order": {"agree": 6, "disagree": 0}}, "all methods": {"on_each_member's_sign": {"agree": 3, "disagree": 0, "too_close_to_tell": 1}, "on_each_pair's_order": {"agree": 5, "disagree": 1}}, "HSE06-D3(BJ) against r²SCAN+rVV10": {"on_each_member's_sign": {"agree": 3, "disagree": 0, "too_close_to_tell": 1}, "on_each_pair's_order": {"agree": 6, "disagree": 0}, "mean_difference": -0.0125, "mean_absolute_difference_as_percent_of_the_mean_size": 5.8, "mean_absolute_difference_in_changes_between_members_as_percent_of_their_mean_size": 12.7}, "rev-vdW-DF2 against r²SCAN+rVV10": {"on_each_member's_sign": {"agree": 3, "disagree": 0, "too_close_to_tell": 1}, "on_each_pair's_order": {"agree": 6, "disagree": 0}, "mean_difference": 0.005, "mean_absolute_difference_as_percent_of_the_mean_size": 1.8, "mean_absolute_difference_in_changes_between_members_as_percent_of_their_mean_size": 3.9}, "RPBE against r²SCAN+rVV10": {"on_each_member's_sign": {"agree": 3, "disagree": 0, "too_close_to_tell": 1}, "on_each_pair's_order": {"agree": 5, "disagree": 1}, "mean_difference": 0.055, "mean_absolute_difference_as_percent_of_the_mean_size": 15.2, "mean_absolute_difference_in_changes_between_members_as_percent_of_their_mean_size": 27.8}}}, {"quantity": "the largest rise on the whole way from the reactants to the products, any desorption included, in eV", "methods_and_checks": ["Plane-wave PAW DFT on slabs in VASP 6.6.1, with no zero-point terms. A learned potential proposed the structures, r²SCAN+rVV10 converged them, and any other method is a single point on those. This sort of step missed our check against measurements. Against 2 measured activation energies of water's and methanol's sticking on Si(001), with zero-point terms added, r²SCAN+rVV10 was off by 0.45 eV on average (123% of their mean size), and too low in each. On the same structures the error was 0.27 eV (74%) in HSE06-D3(BJ), 0.33 eV (92%) in rev-vdW-DF2, 0.15 eV (40%) in RPBE. An apparent activation energy of sticking is only a rough measure of the saddle's energy from the gas. No precursor was checked. These checks, and any counts of repeated searches, are from calculations in our DFT code, another code. On our DFT code's structures for 81 cases, VASP's barriers and energies differed from that code's by a mean 0.016 eV in r²SCAN+rVV10 (1.4% of their mean size), by 0.009 eV or less in HSE06-D3(BJ) and RPBE (under 1%), and by 0.031 eV in rev-vdW-DF2 (3%). In the 38 quickest of 64 cases that were repeated whole, r²SCAN+rVV10's values differed by a median 0.013 eV (1%). But three of those searches ended with another path or site, and had values up to fourfold, or 1.5 eV, apart. RPBE has no dispersion term, so can put a state that dispersion binds, as it does a large adsorbed molecule, far too high. The methods' agreement is therefore also counted without it."], "members": [{"member": "H₂", "r²SCAN+rVV10": 0.7, "HSE06-D3(BJ)": 0.72, "rev-vdW-DF2": 0.71, "RPBE": 0.91}, {"member": "H₂O", "note": "Its value was withheld."}, {"member": "H₂S", "r²SCAN+rVV10": 0.01, "HSE06-D3(BJ)": 0.02, "rev-vdW-DF2": 0.01, "RPBE": 0.05}, {"member": "MeOH", "note": "Its value was withheld."}, {"member": "NH₃", "r²SCAN+rVV10": 0.66, "HSE06-D3(BJ)": 0.67, "rev-vdW-DF2": 0.65, "RPBE": 0.73}, {"member": "N₂H₄", "note": "Its own record lists a doubt.", "r²SCAN+rVV10": 0.86, "HSE06-D3(BJ)": 0.77, "rev-vdW-DF2": 0.88, "RPBE": 0.8}], "agreement": {"margin": 0.03, "all methods but RPBE": {"on_each_member's_sign": {"agree": 3, "disagree": 0, "too_close_to_tell": 1}, "on_each_pair's_order": {"agree": 6, "disagree": 0}}, "all methods": {"on_each_member's_sign": {"agree": 3, "disagree": 0, "too_close_to_tell": 1}, "on_each_pair's_order": {"agree": 5, "disagree": 1}}, "HSE06-D3(BJ) against r²SCAN+rVV10": {"on_each_member's_sign": {"agree": 3, "disagree": 0, "too_close_to_tell": 1}, "on_each_pair's_order": {"agree": 6, "disagree": 0}, "mean_difference": -0.0125, "mean_absolute_difference_as_percent_of_the_mean_size": 5.8, "mean_absolute_difference_in_changes_between_members_as_percent_of_their_mean_size": 12.7}, "rev-vdW-DF2 against r²SCAN+rVV10": {"on_each_member's_sign": {"agree": 3, "disagree": 0, "too_close_to_tell": 1}, "on_each_pair's_order": {"agree": 6, "disagree": 0}, "mean_difference": 0.005, "mean_absolute_difference_as_percent_of_the_mean_size": 1.8, "mean_absolute_difference_in_changes_between_members_as_percent_of_their_mean_size": 3.9}, "RPBE against r²SCAN+rVV10": {"on_each_member's_sign": {"agree": 3, "disagree": 0, "too_close_to_tell": 1}, "on_each_pair's_order": {"agree": 5, "disagree": 1}, "mean_difference": 0.065, "mean_absolute_difference_as_percent_of_the_mean_size": 17.0, "mean_absolute_difference_in_changes_between_members_as_percent_of_their_mean_size": 32.4}}}, {"quantity": "the saddle's energy from the gas, in eV", "methods_and_checks": ["Plane-wave PAW DFT on slabs in VASP 6.6.1, with no zero-point terms. A learned potential proposed the structures, r²SCAN+rVV10 converged them, and any other method is a single point on those. This sort of step missed our check against measurements. Against 2 measured activation energies of water's and methanol's sticking on Si(001), with zero-point terms added, r²SCAN+rVV10 was off by 0.45 eV on average (123% of their mean size), and too low in each. On the same structures the error was 0.27 eV (74%) in HSE06-D3(BJ), 0.33 eV (92%) in rev-vdW-DF2, 0.15 eV (40%) in RPBE. An apparent activation energy of sticking is only a rough measure of the saddle's energy from the gas. No precursor was checked. These checks, and any counts of repeated searches, are from calculations in our DFT code, another code. On our DFT code's structures for 81 cases, VASP's barriers and energies differed from that code's by a mean 0.016 eV in r²SCAN+rVV10 (1.4% of their mean size), by 0.009 eV or less in HSE06-D3(BJ) and RPBE (under 1%), and by 0.031 eV in rev-vdW-DF2 (3%). In the 38 quickest of 64 cases that were repeated whole, r²SCAN+rVV10's values differed by a median 0.013 eV (1%). But three of those searches ended with another path or site, and had values up to fourfold, or 1.5 eV, apart. RPBE has no dispersion term, so can put a state that dispersion binds, as it does a large adsorbed molecule, far too high. The methods' agreement is therefore also counted without it."], "members": [{"member": "H₂", "r²SCAN+rVV10": 0.49, "HSE06-D3(BJ)": 0.51, "rev-vdW-DF2": 0.55, "RPBE": 0.91}, {"member": "H₂O", "note": "Its value was withheld."}, {"member": "H₂S", "r²SCAN+rVV10": -0.92, "HSE06-D3(BJ)": -0.93, "rev-vdW-DF2": -0.82, "RPBE": -0.18}, {"member": "MeOH", "note": "Its value was withheld."}, {"member": "NH₃", "r²SCAN+rVV10": -0.79, "HSE06-D3(BJ)": -0.73, "rev-vdW-DF2": -0.67, "RPBE": -0.05}, {"member": "N₂H₄", "note": "Its own record lists a doubt.", "r²SCAN+rVV10": -1.26, "HSE06-D3(BJ)": -1.21, "rev-vdW-DF2": -1.06, "RPBE": -0.15}], "agreement": {"margin": 0.03, "all methods but RPBE": {"on_each_member's_sign": {"agree": 4, "disagree": 0}, "on_each_pair's_order": {"agree": 6, "disagree": 0}}, "all methods": {"on_each_member's_sign": {"agree": 4, "disagree": 0}, "on_each_pair's_order": {"agree": 5, "disagree": 0, "too_close_to_tell": 1}}, "HSE06-D3(BJ) against r²SCAN+rVV10": {"on_each_member's_sign": {"agree": 4, "disagree": 0}, "on_each_pair's_order": {"agree": 6, "disagree": 0}, "mean_difference": 0.03, "mean_absolute_difference_as_percent_of_the_mean_size": 4.0, "mean_absolute_difference_in_changes_between_members_as_percent_of_their_mean_size": 4.5}, "rev-vdW-DF2 against r²SCAN+rVV10": {"on_each_member's_sign": {"agree": 4, "disagree": 0}, "on_each_pair's_order": {"agree": 6, "disagree": 0}, "mean_difference": 0.12, "mean_absolute_difference_as_percent_of_the_mean_size": 13.9, "mean_absolute_difference_in_changes_between_members_as_percent_of_their_mean_size": 8.2}, "RPBE against r²SCAN+rVV10": {"on_each_member's_sign": {"agree": 4, "disagree": 0}, "on_each_pair's_order": {"agree": 5, "disagree": 0, "too_close_to_tell": 1}, "mean_difference": 0.753, "mean_absolute_difference_as_percent_of_the_mean_size": 87.0, "mean_absolute_difference_in_changes_between_members_as_percent_of_their_mean_size": 38.5}}}, {"quantity": "the adsorption energy, in eV", "methods_and_checks": ["Plane-wave PAW DFT on slabs in VASP 6.6.1, with no zero-point terms. A learned potential proposed the structures, r²SCAN+rVV10 converged them, and any other method is a single point on those. This sort of step missed our check against measurements. Against 2 measured activation energies of water's and methanol's sticking on Si(001), with zero-point terms added, r²SCAN+rVV10 was off by 0.45 eV on average (123% of their mean size), and too low in each. On the same structures the error was 0.27 eV (74%) in HSE06-D3(BJ), 0.33 eV (92%) in rev-vdW-DF2, 0.15 eV (40%) in RPBE. An apparent activation energy of sticking is only a rough measure of the saddle's energy from the gas. No precursor was checked. These checks, and any counts of repeated searches, are from calculations in our DFT code, another code. On our DFT code's structures for 81 cases, VASP's barriers and energies differed from that code's by a mean 0.016 eV in r²SCAN+rVV10 (1.4% of their mean size), by 0.009 eV or less in HSE06-D3(BJ) and RPBE (under 1%), and by 0.031 eV in rev-vdW-DF2 (3%). In the 38 quickest of 64 cases that were repeated whole, r²SCAN+rVV10's values differed by a median 0.013 eV (1%). But three of those searches ended with another path or site, and had values up to fourfold, or 1.5 eV, apart. RPBE has no dispersion term, so can put a state that dispersion binds, as it does a large adsorbed molecule, far too high. The methods' agreement is therefore also counted without it."], "members": [{"member": "H₂", "r²SCAN+rVV10": -0.22, "HSE06-D3(BJ)": -0.21, "rev-vdW-DF2": -0.16, "RPBE": 0.04}, {"member": "H₂O", "note": "Its own record lists a doubt.", "r²SCAN+rVV10": -1.49, "HSE06-D3(BJ)": -1.37, "rev-vdW-DF2": -1.31, "RPBE": -0.68}, {"member": "H₂S", "r²SCAN+rVV10": -0.93, "HSE06-D3(BJ)": -0.95, "rev-vdW-DF2": -0.83, "RPBE": -0.24}, {"member": "MeOH", "r²SCAN+rVV10": -1.58, "HSE06-D3(BJ)": -1.48, "rev-vdW-DF2": -1.4, "RPBE": -0.58}, {"member": "NH₃", "r²SCAN+rVV10": -1.45, "HSE06-D3(BJ)": -1.4, "rev-vdW-DF2": -1.32, "RPBE": -0.78}, {"member": "N₂H₄", "note": "Its own record lists a doubt.", "r²SCAN+rVV10": -2.12, "HSE06-D3(BJ)": -1.98, "rev-vdW-DF2": -1.94, "RPBE": -0.95}], "agreement": {"margin": 0.03, "all methods but RPBE": {"on_each_member's_sign": {"agree": 6, "disagree": 0}, "on_each_pair's_order": {"agree": 14, "disagree": 0, "too_close_to_tell": 1}}, "all methods": {"on_each_member's_sign": {"agree": 5, "disagree": 1}, "on_each_pair's_order": {"agree": 12, "disagree": 3}}, "HSE06-D3(BJ) against r²SCAN+rVV10": {"on_each_member's_sign": {"agree": 6, "disagree": 0}, "on_each_pair's_order": {"agree": 14, "disagree": 0, "too_close_to_tell": 1}, "mean_difference": 0.0667, "mean_absolute_difference_as_percent_of_the_mean_size": 5.6, "mean_absolute_difference_in_changes_between_members_as_percent_of_their_mean_size": 10.3}, "rev-vdW-DF2 against r²SCAN+rVV10": {"on_each_member's_sign": {"agree": 6, "disagree": 0}, "on_each_pair's_order": {"agree": 14, "disagree": 0, "too_close_to_tell": 1}, "mean_difference": 0.138, "mean_absolute_difference_as_percent_of_the_mean_size": 10.7, "mean_absolute_difference_in_changes_between_members_as_percent_of_their_mean_size": 7.7}, "RPBE against r²SCAN+rVV10": {"on_each_member's_sign": {"agree": 5, "disagree": 1}, "on_each_pair's_order": {"agree": 12, "disagree": 3}, "mean_difference": 0.767, "mean_absolute_difference_as_percent_of_the_mean_size": 59.1, "mean_absolute_difference_in_changes_between_members_as_percent_of_their_mean_size": 49.3}}}, {"quantity": "the reaction energy, in eV", "methods_and_checks": ["Plane-wave PAW DFT on slabs in VASP 6.6.1, with no zero-point terms. A learned potential proposed the structures, r²SCAN+rVV10 converged them, and any other method is a single point on those. This sort of step missed our check against measurements. Against 2 measured activation energies of water's and methanol's sticking on Si(001), with zero-point terms added, r²SCAN+rVV10 was off by 0.45 eV on average (123% of their mean size), and too low in each. On the same structures the error was 0.27 eV (74%) in HSE06-D3(BJ), 0.33 eV (92%) in rev-vdW-DF2, 0.15 eV (40%) in RPBE. An apparent activation energy of sticking is only a rough measure of the saddle's energy from the gas. No precursor was checked. These checks, and any counts of repeated searches, are from calculations in our DFT code, another code. On our DFT code's structures for 81 cases, VASP's barriers and energies differed from that code's by a mean 0.016 eV in r²SCAN+rVV10 (1.4% of their mean size), by 0.009 eV or less in HSE06-D3(BJ) and RPBE (under 1%), and by 0.031 eV in rev-vdW-DF2 (3%). In the 38 quickest of 64 cases that were repeated whole, r²SCAN+rVV10's values differed by a median 0.013 eV (1%). But three of those searches ended with another path or site, and had values up to fourfold, or 1.5 eV, apart. RPBE has no dispersion term, so can put a state that dispersion binds, as it does a large adsorbed molecule, far too high. The methods' agreement is therefore also counted without it."], "members": [{"member": "H₂", "r²SCAN+rVV10": 0.1, "HSE06-D3(BJ)": -0.02, "rev-vdW-DF2": 0.28, "RPBE": 0.56}, {"member": "H₂O", "note": "Its own record lists a doubt.", "r²SCAN+rVV10": -1.73, "HSE06-D3(BJ)": -1.54, "rev-vdW-DF2": -1.5, "RPBE": -0.83}, {"member": "H₂S", "r²SCAN+rVV10": -1.88, "HSE06-D3(BJ)": -1.95, "rev-vdW-DF2": -1.64, "RPBE": -0.87}, {"member": "MeOH", "r²SCAN+rVV10": -1.63, "HSE06-D3(BJ)": -1.52, "rev-vdW-DF2": -1.42, "RPBE": -0.63}, {"member": "NH₃", "r²SCAN+rVV10": -1.32, "HSE06-D3(BJ)": -1.25, "rev-vdW-DF2": -1.12, "RPBE": -0.39}, {"member": "N₂H₄", "note": "Its own record lists a doubt.", "r²SCAN+rVV10": -1.95, "HSE06-D3(BJ)": -1.81, "rev-vdW-DF2": -1.72, "RPBE": -0.7}], "agreement": {"margin": 0.03, "all methods but RPBE": {"on_each_member's_sign": {"agree": 5, "disagree": 0, "too_close_to_tell": 1}, "on_each_pair's_order": {"agree": 13, "disagree": 1, "too_close_to_tell": 1}}, "all methods": {"on_each_member's_sign": {"agree": 5, "disagree": 0, "too_close_to_tell": 1}, "on_each_pair's_order": {"agree": 12, "disagree": 2, "too_close_to_tell": 1}}, "HSE06-D3(BJ) against r²SCAN+rVV10": {"on_each_member's_sign": {"agree": 5, "disagree": 0, "too_close_to_tell": 1}, "on_each_pair's_order": {"agree": 13, "disagree": 1, "too_close_to_tell": 1}, "mean_difference": 0.0533, "mean_absolute_difference_as_percent_of_the_mean_size": 8.1, "mean_absolute_difference_in_changes_between_members_as_percent_of_their_mean_size": 18.5}, "rev-vdW-DF2 against r²SCAN+rVV10": {"on_each_member's_sign": {"agree": 6, "disagree": 0}, "on_each_pair's_order": {"agree": 15, "disagree": 0}, "mean_difference": 0.215, "mean_absolute_difference_as_percent_of_the_mean_size": 15.0, "mean_absolute_difference_in_changes_between_members_as_percent_of_their_mean_size": 3.4}, "RPBE against r²SCAN+rVV10": {"on_each_member's_sign": {"agree": 6, "disagree": 0}, "on_each_pair's_order": {"agree": 13, "disagree": 2}, "mean_difference": 0.925, "mean_absolute_difference_as_percent_of_the_mean_size": 64.5, "mean_absolute_difference_in_changes_between_members_as_percent_of_their_mean_size": 36.2}}}]}